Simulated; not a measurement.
{"formula": "YBiO3", "space_group": "C2/m", "property": "Seebeck coefficient against doping and temperature", "of": {"carriers": "holes"}, "method": {"name": "Boltzmann equation at a constant relaxation time, on HSE06's bands with spin–orbit coupling, as our own script fitted them to its levels and r²SCAN's", "program": "The DFT code and BoltzTraP2 26.3.1", "known_error": "In our only tests with gaps over 1 eV in r²SCAN, on three oxides and TiCoSb, whose gaps reach 2.2 eV, it fell short of all 14 measured coefficients, typically by a third."}, "notes": ["BoltzTraP2 interpolated the bands from 370 k-points that symmetry leaves distinct, and misses further points near the edges by about 1 meV.", "Each mass is that of one parabolic band with as many holes and the same conductivity or Seebeck coefficient.", "The values without an axis are for grains of all orientations side by side. In so low a symmetry the axes are the conductivity's principal ones, which are found anew at each doping and temperature.", "While one sign of carrier conducts, the coefficient depends on how the relaxation time changes with energy, and not on its length. The second set of values has scattering in proportion to the density of states, which in doped crystals missed measurements by more, nearly always falling short, and sometimes had the wrong sign.", "The highest power factor is sought among the dopings of 10¹⁷ to 10²¹ per cm³ that give the coefficient the carriers' own sign, and leave the Fermi level within 0.5 eV of the gap.", "Doping only moves the Fermi level in the static crystal's bands, which is crude at 10²¹ per cm³. Phonon drag and polarons are left out, and whether the crystal can be so doped or so heated isn't calculated.", "The remaining notes are on the crystal's structure and ground state.", "With spin–orbit coupling a gap in r²SCAN is usually too narrow, so it needn't be nearer the real one than the gap without."], "caution": "The crystal's structure or ground state is in some doubt; see the notes after the results.", "structure": {"cell": {"a": 12.012, "b": 4.039, "c": 6.728, "beta": 97.13}, "sites": [["Y", "4i", 0.1298, 0, 0.4111], ["Bi", "4i", 0.3681, 0, 0.1423], ["O", "4i", 0.052, 0, 0.7092], ["O", "4i", 0.1894, 0, 0.1058], ["O", "4i", 0.3304, 0, 0.466]], "relaxed_in": "r²SCAN", "starting_structure": "a calculated one from the Alexandria database"}, "values": {"net_doping_per_cm3": [1e+18, 1e+19, 1e+20, 1e+21], "seebeck_coefficient_microvolt_per_K": {"300 K": [652, 454, 258, 79], "600 K": [718, 520, 322, 129], "900 K": [754, 556, 358, 162]}, "seebeck_coefficient_with_scattering_by_density_of_states_microvolt_per_K": {"300 K": [622, 424, 233, 66], "600 K": [697, 499, 301, 111], "900 K": [733, 534, 336, 141]}, "seebeck_coefficient_by_axis_microvolt_per_K": {"best conducting": {"300 K": [655, 457, 261, 85], "600 K": [728, 529, 332, 141], "900 K": [768, 570, 372, 177]}, "second": {"300 K": [650, 452, 255, 69], "600 K": [704, 506, 307, 108], "900 K": [731, 532, 334, 132]}, "third": {"300 K": [649, 451, 256, 86], "600 K": [727, 529, 332, 144], "900 K": [770, 571, 374, 180]}}, "conductivity_over_relaxation_time_1e18_per_ohm_m_s": {"300 K": [0.013, 0.13, 1.3, 11], "600 K": [0.012, 0.12, 1.1, 11], "900 K": [0.01, 0.1, 1.0, 9.6]}, "conductivity_over_relaxation_time_by_axis_1e18_per_ohm_m_s": {"best conducting": {"300 K": [0.018, 0.18, 1.8, 17], "600 K": [0.017, 0.17, 1.7, 16], "900 K": [0.016, 0.16, 1.6, 16]}, "second": {"300 K": [0.017, 0.17, 1.6, 14], "600 K": [0.014, 0.14, 1.4, 12], "900 K": [0.012, 0.12, 1.2, 10]}, "third": {"300 K": [0.0039, 0.039, 0.38, 3.5], "600 K": [0.0036, 0.036, 0.36, 3.5], "900 K": [0.0035, 0.035, 0.34, 3.4]}}, "fermi_level_below_the_valence_band_top_eV": {"300 K": [-0.14, -0.08, -0.01, 0.1], "600 K": [-0.32, -0.2, -0.08, 0.08], "900 K": [-0.52, -0.34, -0.16, 0.05]}, "conductivity_mass_in_electron_masses": {"300 K": [2.2, 2.2, 2.2, 2.5], "600 K": [2.4, 2.4, 2.5, 2.7], "900 K": [2.7, 2.7, 2.7, 2.9]}, "seebeck_mass_in_electron_masses": {"300 K": [3.4, 3.4, 3.4, 2.7], "600 K": [2.8, 2.8, 2.8, 2.5], "900 K": [2.5, 2.5, 2.5, 2.3]}, "highest_power_factor_over_relaxation_time_1e10_W_per_m_K2_s": {"300 K": 10, "600 K": 19, "900 K": 26}, "doping_at_that_power_factor_per_cm3": {"300 K": 3e+20, "600 K": 6e+20, "900 K": 8e+20}, "seebeck_coefficient_at_that_power_factor_microvolt_per_K": {"300 K": 166, "600 K": 172, "900 K": 178}, "gap_of_these_bands_eV": 3.1}, "ground_state": {"method": "r²SCAN", "program": "dft", "energy_above_hull_meV_per_atom": 74, "magnetic_order": "none"}, "notes_on_the_results": {"notes": ["The bands are r²SCAN's, corrected by a fit to HSE06's own levels at 48 k-points. Near the edges the fit misses a point that is left out of it by about 3 meV, on average.", "The bands have a gap of 3.10 eV, against a gap of 2.48 eV in r²SCAN with spin–orbit coupling.", "Within 0.3 eV of their top, the valence bands have maxima at a point near k = (0.01, 0.43, 0) (2 valleys). Here k is in the reciprocal axes of the conventional cell. Valleys with a barrier of under 15 meV between them count as one.", "The remaining notes are on the crystal's structure and ground state.", "Another structure of this formula, one built by analogy in space group C2/c, lies 23 meV per atom below the crystal.", "Without spin–orbit coupling, a wide gap in r²SCAN of an oxide of Bi is typically within about 10% of the measured edge of absorption."]}, "run_times": {"this_property": ["r²SCAN+SOC single point with band energies, 6 runs (10 atoms, 60 k-points): from 9 s (bands at 22 k-points) to 27 s (bands at 80 k-points) on 16 vCPUs, summing to 89 s.", "Gaussian-process model of a hybrid's correction to the bands, 3 runs: 1 to 2 s each on 4 vCPUs (AMD EPYC), summing to 5 s.", "HSE06+SOC single point with band energies, 2 runs (10 atoms, 30 k-points, light settings): 61 s (bands at 20 k-points) and 2.3 min (bands at 16 k-points) on 16 vCPUs (Intel Xeon).", "BoltzTraP2, band interpolation and Boltzmann transport (10 atoms, 4 bands, 370 irreducible k-points): 6 s on 4 vCPUs (AMD EPYC).", "BoltzTraP2, band interpolation and search for valleys (10 atoms, 4 bands, 370 irreducible k-points): 4 s on 4 vCPUs (AMD EPYC).", "Together these used 77 vCPU-minutes."]}}